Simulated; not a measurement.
{"formula": "V3MoAl", "space_group": "P-1", "property": "Bader charges", "method": {"name": "r²SCAN, with Bader's analysis of the density", "program": "our DFT code", "known_error": "In our tests on over 100 crystals, our DFT code's and VASP's mean charges of an element differed by 0.01 e in the median, and by about 0.3 e at most, in perchlorates, where our DFT code's match a calculation with all the electrons."}, "notes": ["Sites are numbered by element in the order of the structure's list, and are given only where an element's atoms differ by 0.05 e or more.", "A Bader charge is not an oxidation state: in a salt it's usually smaller, and in an alloy it also counts how the atoms share the space.", "Our own script averages the atoms' charges, and gives any maximum of the density on a bond between two like atoms of a non-metal or metalloid to those atoms.", "Electrons between the atoms, as in an electride, count as an atom's unless the density has a maximum there."], "values": {"mean_charges_e": {"V": 0.28, "Mo": -0.73, "Al": -0.1}, "charges_of_unlike_sites_e": {"V1": 0.18, "V2": 0.34, "V3": 0.26, "V4": 0.29, "V5": 0.29, "V6": 0.31, "Mo1": -0.89, "Mo2": -0.57, "Al1": 0.0, "Al2": -0.2}, "mean_basin_volumes_Å3": {"V": 12.6, "Mo": 18.0, "Al": 14.6}}, "structure": {"cell": {"a": 5.029, "b": 7.398, "c": 7.996, "alpha": 82.62, "beta": 80.1, "gamma": 74.89}, "sites": [["V", "2i", 0.0071, 0.0449, 0.1693], ["V", "2i", 0.1032, 0.2584, 0.8774], ["V", "2i", 0.2293, 0.462, 0.5729], ["V", "2i", 0.3424, 0.631, 0.2762], ["V", "2i", 0.3902, 0.751, 0.6191], ["V", "2i", 0.424, 0.8495, 0.9815], ["Mo", "2i", 0.1773, 0.3357, 0.228], ["Mo", "2i", 0.2735, 0.5541, 0.9227], ["Al", "2i", 0.074, 0.1542, 0.5324], ["Al", "2i", 0.4756, 0.9451, 0.3066]], "relaxed_in": "r²SCAN", "starting_structure": "a calculated one from the Alexandria database"}, "ground_state": {"method": "r²SCAN", "program": "our DFT code", "energy_above_hull_meV_per_atom": 100, "magnetic_order": "none"}, "run_times": {"this_property": ["Our DFT code, r²SCAN single point with Bader charges (20 atoms, 350 k-points): 2.8 min on 16 vCPUs (Intel Xeon)."]}}